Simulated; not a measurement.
{"series": "N in place of Te at the dislocations of CdTe", "what_changes": "the dislocation", "about": "These values are gathered from the members' own records, and the series may have further members that aren't given here. A pair of members is compared in the methods that have both. The methods disagree on it if two put it in opposite orders, each by more than any stated margin, and it's otherwise too close to tell if one is within that margin. Signs are counted likewise. A percentage is null where the mean size is within the margin. Agreement between methods doesn't show that they're right.", "quantities": [{"quantity": "the binding energy at the best place found, with the Fermi level at mid-gap unless a note says otherwise, in eV (positive for attraction)", "methods_and_checks": ["Plane-wave PAW DFT, on periodic arrays of dislocations 1 to 4 nm apart. r²SCAN relaxed the structures, and the other methods are single points. This kind of calculation missed its small check against measurements. In Si, r²SCAN binds neutral O 44% and neutral B 90% more strongly than measured, and neutral Au 53% more weakly, though measurements average over sites. A weaker check of sites, mostly against images of nitride alloys, passed with 9 of 10: in eight cases in GaN, AlN and diamond (four from one experiment) r²SCAN puts the solute on the observed side of the core, as its size alone would, and in GaN it picks the dislocation that gathers more Al, but not the one that gathers more Mg. Binding energies in other hosts, and the charge levels, are unchecked."], "members": [{"member": "30° Shockley partial (Cd core)", "note": "Its charge is −1 at the core and −1 in the perfect crystal. Its record lists doubts."}, {"member": "30° Shockley partial (Te core)", "note": "Its charge is +1 at the core and −1 in the perfect crystal. Its Fermi level is 57% of the way up the gap. Its record lists doubts."}, {"member": "Frank partial of interstitial type (Cd core)", "note": "Its charge is +1 at the core and −1 in the perfect crystal. Its Fermi level is 65% of the way up the gap. Its record lists doubts.", "r²SCAN": 0.81, "HSE06": 1.01, "dielectric-dependent r²SCAN hybrid": 0.77}, {"member": "Frank partial of interstitial type (Te core)", "note": "Its charge is 0 at the core and −1 in the perfect crystal.", "r²SCAN": 0.9, "HSE06": 1.12, "dielectric-dependent r²SCAN hybrid": 1.12}, {"member": "perfect screw dislocation (shuffle set)", "note": "Its charge is −1 at the core and −1 in the perfect crystal.", "r²SCAN": 0.22, "HSE06": 0.31, "dielectric-dependent r²SCAN hybrid": 0.31}]}]}